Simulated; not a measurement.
{"formula": "YHfNi2Al4", "space_group": "Amm2", "property": "Bader charges", "method": {"name": "r²SCAN, with Bader's analysis of the density", "program": "our DFT code", "known_error": "In our tests on over 100 crystals, our DFT code's and VASP's mean charges of an element differed by 0.01 e in the median, and by about 0.3 e at most, in perchlorates, where our DFT code's match a calculation with all the electrons."}, "notes": ["Sites are numbered by element in the order of the structure's list, and are given only where an element's atoms differ by 0.05 e or more.", "A Bader charge is not an oxidation state: in a salt it's usually smaller, and in an alloy it also counts how the atoms share the space.", "Our own script averages the atoms' charges, and gives any maximum of the density on a bond between two like atoms of a non-metal or metalloid to those atoms.", "Electrons between the atoms, as in an electride, count as an atom's unless the density has a maximum there.", "The values leave out spin–orbit coupling."], "values": {"mean_charges_e": {"Y": 1.56, "Hf": 1.32, "Ni": -3.12, "Al": 0.84}, "charges_of_unlike_sites_e": {"Ni1": -2.83, "Ni2": -3.42, "Al1": 0.66, "Al2": 1.03}, "mean_basin_volumes_Å3": {"Y": 14.8, "Hf": 16.4, "Ni": 25.3, "Al": 12.2}}, "structure": {"cell": {"a": 6.629, "b": 4.064, "c": 9.706}, "sites": [["Y", "2a", 0, 0, 0], ["Hf", "2b", 0.5, 0, 0.1326], ["Ni", "2a", 0, 0, 0.2791], ["Ni", "2b", 0.5, 0, 0.8601], ["Al", "4c", 0.2054, 0, 0.7128], ["Al", "4c", 0.3069, 0, 0.417]], "relaxed_in": "r²SCAN", "starting_structure": "a calculated one from the Open Quantum Materials Database"}, "ground_state": {"method": "r²SCAN", "program": "our DFT code", "energy_above_hull_meV_per_atom": 29, "magnetic_order": "none"}, "run_times": {"this_property": ["Our DFT code, r²SCAN single point with Bader charges (8 atoms, 750 k-points): 59 s on 4 vCPUs (AMD EPYC)."]}}